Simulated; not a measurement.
{"formula": "CuAl2O4", "space_group": "Fd-3m", "property": "phonon spectrum", "method": {"name": "harmonic phonons by finite displacements in r²SCAN", "program": "Our DFT code for the forces and phonopy 4.13 for the interpolation, with our own scripts for the force constants and sums", "known_error": "In our tests of r²SCAN, 11 of 136 crystals with a measured structure had an imaginary mode, and in 7 crystals whose lowest mode was at 20i to 73i cm⁻¹, VASP's lay within 9 cm⁻¹ of it."}, "notes": ["The force constants are from frozen waves at 6 distinct wavevectors, on a superlattice that is at least 11 Å across.", "Its magnetic state has less symmetry than its space group, as has any distortion that comes with it, which can split modes, and where it makes two kinds of one named point, the softer is listed.", "The zone's boundary is listed only where a wave doubles the cell.", "A negative frequency is an imaginary one.", "The remaining notes are on the crystal's structure and ground state.", "A real form can lie above another if it is made at high pressure or temperature. DFT can also misrank two forms, as r²SCAN puts rutile above anatase, and hcp Co above bcc.", "r²SCAN can choose the wrong magnetic order, or give one to a crystal that really has none."], "caution": "Some of these results are doubtful; see the notes after them.", "structure": {"origin_choice": 2, "cell": {"a": 8.079}, "sites": [["Cu", "8a", 0.125, 0.125, 0.125], ["Al", "16d", 0.5, 0.5, 0.5], ["O", "32e", 0.2643, 0.2643, 0.2643]], "relaxed_in": "r²SCAN", "starting_structure": "a calculated one from the Materials Project"}, "values": {"has_imaginary_modes": true, "most_imaginary_frequency_cm-1": -166, "most_imaginary_at": "X", "highest_frequency_cm-1": 772, "optical_frequencies_at_gamma_cm-1": [139, 144, 175, 181, 202, 242, 245, 251, 255, 327, 364, 364, 369, 388, 396, 398, 437, 449, 450, 450, 465, 470, 482, 499, 504, 518, 526, 531, 544, 554, 605, 628, 635, 636, 641, 649, 662, 754, 766], "frequencies_at_zone_boundary_cm-1": {"X": [-166, 85, 86, 109, 117, 126, 159, 203, 213, 214, 316, 324, 336, 343, 350, 355, 373, 376, 403, 413, 431, 437, 450, 476, 483, 495, 495, 524, 530, 543, 549, 572, 582, 597, 622, 633, 634, 643, 656, 661, 758, 759], "L": [-164, 102, 124, 130, 144, 160, 189, 235, 236, 240, 320, 324, 329, 335, 341, 383, 388, 400, 408, 431, 432, 443, 464, 472, 472, 482, 494, 494, 538, 555, 558, 564, 572, 587, 611, 621, 630, 635, 678, 719, 752, 760]}, "dispersion_cm-1": {"(ζ, 0, 0)": {"ζ = 0": [0, 0, 0, 139, 144, 175, 181, 202, 242, 245, 251, 255, 327, 364, 364, 369, 388, 396, 398, 437, 449, 450, 450, 465, 470, 482, 499, 504, 518, 526, 531, 544, 554, 605, 628, 635, 636, 641, 649, 662, 754, 766], "ζ = 1/2*": [82, 99, 112, 135, 153, 163, 197, 209, 228, 259, 268, 285, 332, 372, 373, 379, 390, 400, 422, 427, 451, 458, 464, 477, 484, 486, 488, 506, 526, 535, 549, 561, 574, 587, 599, 618, 625, 651, 658, 691, 749, 766], "ζ = 1": [120, 121, 149, 156, 170, 170, 182, 214, 255, 260, 306, 315, 337, 345, 376, 380, 384, 394, 433, 436, 441, 443, 447, 466, 497, 499, 507, 517, 537, 540, 558, 563, 600, 609, 613, 615, 634, 638, 665, 668, 746, 747]}, "(ζ, ζ, 0)": {"ζ = 0": [0, 0, 0, 139, 144, 175, 181, 202, 242, 245, 251, 255, 327, 364, 364, 369, 388, 396, 398, 437, 449, 450, 450, 465, 470, 482, 499, 504, 518, 526, 531, 544, 554, 605, 628, 635, 636, 641, 649, 662, 754, 766], "ζ = 1/2*": [-143, 116, 139, 140, 154, 174, 176, 240, 261, 268, 276, 316, 317, 338, 339, 380, 392, 408, 413, 429, 431, 434, 453, 455, 466, 490, 499, 507, 537, 542, 559, 567, 583, 591, 606, 625, 627, 641, 688, 694, 753, 763], "ζ = 3/4*": [-175, 119, 126, 132, 141, 168, 197, 200, 200, 254, 301, 312, 317, 325, 361, 383, 386, 393, 399, 409, 429, 438, 443, 472, 478, 489, 511, 519, 519, 545, 560, 569, 570, 597, 610, 629, 646, 652, 657, 687, 756, 759], "ζ = 1": [-166, 85, 86, 109, 117, 126, 159, 203, 213, 214, 316, 324, 336, 343, 350, 355, 373, 376, 403, 413, 431, 437, 450, 476, 483, 495, 495, 524, 530, 543, 549, 572, 582, 597, 622, 633, 634, 643, 656, 661, 758, 759]}, "(ζ, ζ, ζ)": {"ζ = 0": [0, 0, 0, 139, 144, 175, 181, 202, 242, 245, 251, 255, 327, 364, 364, 369, 388, 396, 398, 437, 449, 450, 450, 465, 470, 482, 499, 504, 518, 526, 531, 544, 554, 605, 628, 635, 636, 641, 649, 662, 754, 766], "ζ = 1/4*": [-102, 72, 123, 142, 154, 160, 177, 214, 243, 247, 264, 282, 312, 361, 365, 377, 381, 399, 414, 435, 438, 447, 466, 468, 480, 484, 495, 497, 512, 537, 553, 564, 575, 594, 597, 614, 635, 644, 655, 698, 752, 767], "ζ = 1/2": [-164, 102, 124, 130, 144, 160, 189, 235, 236, 240, 320, 324, 329, 335, 341, 383, 388, 400, 408, 431, 432, 443, 464, 472, 472, 482, 494, 494, 538, 555, 558, 564, 572, 587, 611, 621, 630, 635, 678, 719, 752, 760]}}, "density_of_states": {"bin_width_cm-1": 40, "percent_of_modes": [0, 1, 3, 7, 4, 4, 5, 4, 5, 7, 8, 9, 9, 7, 6, 8, 5, 2, 4, 1], "percent_imaginary": 1.6}, "mean_frequency_cm-1": null, "zero_point_energy_meV_per_atom": null, "vibrational_entropy_J_per_K_mol_atoms": null, "isochoric_heat_capacity_J_per_K_mol_atoms": null}, "ground_state": {"method": "r²SCAN", "program": "our DFT code", "energy_above_hull_meV_per_atom": 73, "magnetic_order": "antiferromagnetic"}, "notes_on_the_results": {"notes": ["With so small a gap the electrons are smeared by 0.15 eV, as a metal's are, which can put some of them across it.", "The band gap in r²SCAN is too small for Born charges, so the LO–TO splitting is left out near Γ, and the top of each band of modes may be too low. So may the highest frequency, and any gap between the bands may be too wide or not be real.", "There are imaginary modes at 4 of the 6 wavevectors that were calculated. The lowest calculated mode is 166i cm⁻¹ at X. It has 73% of its kinetic energy on O and 23% on Al, and moves the atoms mostly across the wavevector. O moves furthest. So the crystal would distort at 0 K, unless zero-point motion prevents it. Heat can make such a structure stable, which harmonic phonons can't show.", "The sums over the modes don't count as values, since they need every mode to be real. With every imaginary mode, which is 1.6% of all, taken as a real one of the same size, the sums over the zone give a mean frequency of 424 cm⁻¹, a zero-point energy of 78.9 meV per atom, and at 298 K an entropy of 14.7 and a heat capacity of 17.5 J/(K·mol of atoms). The lowest gap in the spectrum runs from 732 to 743 cm⁻¹.", "The forces are those of its calculated antiferromagnetic order at 0 K.", "The dispersion's lines are in the reciprocal axes of the conventional cell, and run from Γ up to the wave that doubles the primitive cell. A point with * is interpolated, which is least sure for the lowest branches, and can make a real mode imaginary. A mode with * that lies below the lowest calculated one may be the interpolation's own error. The moments make some equivalent directions unlike. Each line is only one of those, and its indices don't say which. Without the LO–TO splitting, its longitudinal modes may be too low at ζ = 0, and any interpolated point is less sure.", "The remaining notes are on the crystal's structure and ground state.", "Another structure of this formula, one from the Materials Project in space group Cm, lies 8 meV per atom below the crystal.", "A distortion to a lower symmetry strains the crystal by up to 2.4% and shifts atoms by up to 0.05 Å, which is averaged out in the structure that is given.", "Without a U, the gap in r²SCAN of a compound with moments on an open d shell can be several times too narrow."]}, "run_times": {"this_property": ["Our DFT code, r²SCAN single point, 119 runs (spin-polarised): from 2.1 min (28 atoms, 420 k-points) to 9.8 min (56 atoms, 210 k-points) on 16 vCPUs (AMD EPYC), summing to 11 h.", "phonopy, phonon spectrum and thermal properties from given force constants (14 atoms): 3 s on 4 vCPUs (AMD EPYC).", "phonopy, phonon density of states from given force constants (14 atoms): 2 s on 4 vCPUs (AMD EPYC).", "phonopy, phonon dispersion from given force constants (14 atoms): 2 s on 4 vCPUs (AMD EPYC).", "Together these used 179 vCPU-hours."]}}